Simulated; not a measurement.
{"series": "Guests making the same hops into vacancies of amorphous Ti₄₂C₁₇N₄₁, in which only the guest changes", "guest": "B", "host": "amorphous Ti₄₂C₁₇N₄₁", "what": "One B atom on a site of Ti, hopping into a vacancy of that site's element beside it. A real glass needn't diffuse by vacancies, which can close up, above all when it's warm.", "method": "Plane-wave PAW DFT in our DFT code, in neutral cells at the host's own lattice, with a Gaussian smearing of 0.1 eV and no vibrational terms. r²SCAN relaxed the atoms to about 0.025 eV/Å, and ran climbing-image elastic bands to 0.06, at the one k-point (¼, ¼, ¼) and without the program's default test that a top has only one unstable direction. Its energies are single points with a search for lower electronic states, on a shifted 2×2×2 mesh, with a smooth cutoff centred on 510 eV, and are extrapolated to no smearing. PBEsol and RPBE have the same structures, scaled to the host's volume in that functional, with no relaxation or search of their own, so a very low barrier can come out negative. They start from r²SCAN's state, or for a foreign guest from V to Ni afresh, with a moment on it.", "search": "The learned potential PET-MAD-S 1.6 tried 24 random vacancies, each with up to three of its nearest like atoms. 22 stayed open at both ends of a hop with a barrier, and each took its easiest such hop. r²SCAN ran 12 of them for the host's own atom, and these are among those that it confirmed. So they aren't a fair sample of all its sites, and probably favour that atom over a guest. A guest starts from that atom's band. The potential also relaxed three bowed paths for it, and r²SCAN ran the lowest that went another way, if that was about as low. Other neighbours' hops, and the vacancy's way back round the guest, weren't tried.", "definitions": "The substitution energy is that of exchanging a host atom for the guest, with both elements as reservoirs. It and the binding count from any lower state to which the host relaxed once its atom was put back (host_settled_by_eV). A vacancy's formation energy is against its own element too. The binding is positive where the guest makes the vacancy cheaper to form. The barrier is the path's top over its start. The activation over the host's own atom is the guest's barrier, less that atom's on the same hop and less the binding. An element's reference is its crystal, relaxed in each functional: α-rhombohedral B; hexagonal close-packed Ti. A rate is (kT/h) exp(−barrier/kT), with that prefactor assumed, for a guest that is already at the start. It ignores the hop back, and so is no rate of diffusion. Neighbours lie within 0.45 Å of the sum of the two covalent radii. Charges and volumes are Bader's, and are null where the program warned of unstable basins at or beside the guest, and for Be, whose charges proved erratic. Moments are Hirshfeld's, and in a host that is otherwise no magnet a small one on the cell alone may be an artefact. atoms_near lists those within 3.6 Å of the guest, by their x, y and z from it in Å. band is at the one k-point, and gives each image's distance of the guest from its start in Å, and its energy in eV. Of the other bands, an unfinished one was usually stopped as too high, so its top is no saddle, and one to no well ends under 0.05 eV below its top. band's_warnings are the program's own codes. estimated_change_at_a_relaxed_volume_eV comes from the pressures and the bulk modulus, and isn't included in any value.", "lab_check": "This sort of host hasn't been checked. In metallic glasses, changes between guests in the main method's mean activation over the host's own atom missed those in measured activation energies of diffusion by 105% of their size.", "known_errors": "Sites differ, and one guest's barriers in one host scatter by a median 60% of their mean. A missed path leaves a barrier too high. Twice as many bowed paths from another seed moved 48 barriers by a mean of 0.000 eV (0.0% of their mean size). Going from the one k-point to the mesh moved 1309 barriers of voids and vacancies by a mean of 0.05 eV (5% of their mean size), and a 3×3×3 mesh then moved 16 voids' barriers by a mean of 0.02 eV (1% of their mean size). VASP's r²SCAN, on the same structures, differed from 23 barriers by a mean of 0.005 eV (0.5% of their mean size). The test of a top's order left 13 voids' barriers unchanged, 12 of them in metallic glasses. Three more, in trial cells of nitrides, gave no comparison, as the repeat found a lower start. No larger cell was tried.", "the_host": {"cells": "3 periodic cells with no surface, chosen from four or five for a low energy and no strong Bragg peak, though so small a cell can be partly ordered or demixed. Learned potentials quenched them from the melt (NEP89, under 1 GPa, at about 100 K/ps; PET-MAD-S 1.6 at about 800 K/ps), with springs to keep hot anions from pairing. The learned PET-MAD-S 1.6 annealed each briefly and kept whichever of 380 or more local disturbances, swaps of unlike atoms among them, lowered it, and r²SCAN relaxed it to about zero stress. Such a glass can still settle further, and a deposited film can be more porous, less pure or crystalline.", "atoms_in_a_cell": {"C": 20, "N": 50, "Ti": 50}, "in_r²SCAN_without_spin": {"density_g_cm3": 4.28, "one_cell's_rough_bulk_modulus_GPa": 150, "states_at_the_Fermi_level_per_eV_and_atom": 0.25, "mean_Bader_charges_e": {"C": -0.75, "N": -1.59, "Ti": 1.89}}}, "over_the_hops": {"on_Ti_sites": {"substitution_energy_eV": {"count": 4, "mean": {"r²SCAN": 2.72, "PBEsol": 2.77, "RPBE": 2.35}, "r²SCAN's_range": [2.1, 3.53], "r²SCAN's_standard_error": 0.36, "methods'_agreement_beyond_0.05_eV": {"on_each_member's_sign": {"agree": 4, "disagree": 0}, "on_each_pair's_order": {"agree": 5, "disagree": 0, "too_close_to_tell": 1}}}, "binding_to_the_vacancy_eV": {"count": 1, "mean": {"r²SCAN": 0.02, "PBEsol": 0.02, "RPBE": 0.09}, "methods'_agreement_beyond_0.05_eV": {"on_each_member's_sign": {"agree": 0, "disagree": 0, "too_close_to_tell": 1}}}, "barrier_eV": {"count": 3, "mean": {"r²SCAN": 1.63, "PBEsol": 1.71, "RPBE": 1.55}, "r²SCAN's_range": [1.24, 1.91], "r²SCAN's_standard_error": 0.2, "methods'_agreement_beyond_0.05_eV": {"on_each_member's_sign": {"agree": 3, "disagree": 0}, "on_each_pair's_order": {"agree": 2, "disagree": 1}}}, "activation_over_the_host's_own_atom_eV": {"count": 1, "mean": {"r²SCAN": 1.07, "PBEsol": 0.85, "RPBE": 1.03}, "methods'_agreement_beyond_0.05_eV": {"on_each_member's_sign": {"agree": 1, "disagree": 0}}}}}, "hops": [{"hop": 1, "cell": 1, "between_sites_of": "Ti", "no_barrier": "From both sites the guest relaxed to within 1 Å of one place, so it makes no hop between them.", "no_binding": "The guest's places with and without the vacancy are 1.3 Å apart, so the difference between two sites might count as binding.", "doubts": ["At the start, the guest lies over 1 Å from its place in the hop of the host's own atom."], "substitution_energy_eV": {"r²SCAN": 3.53, "PBEsol": 3.68, "RPBE": 3.09}, "barrier_of_the_host's_own_atom_eV": {"r²SCAN": 1.7, "PBEsol": 1.65, "RPBE": 1.57}, "vacancy's_formation_energy_with_no_guest_eV": {"r²SCAN": 4.59, "PBEsol": 5.22, "RPBE": 3.99}, "in_r²SCAN": {"with_no_vacancy": {"distance_from_the_site_Å": 0.9, "neighbours": {"N": {"count": 3, "shortest_Å": 1.44, "mean_Å": 1.49}, "Ti": {"count": 4, "shortest_Å": 2.45, "mean_Å": 2.68}}, "charge_e": 2.25, "volume_Å³": 2.0, "moment_μB": 0.0}, "at_the_start": {"neighbours": {"C": {"count": 1, "shortest_Å": 1.57, "mean_Å": 1.57}, "N": {"count": 2, "shortest_Å": 1.45, "mean_Å": 1.46}, "Ti": {"count": 1, "shortest_Å": 2.46, "mean_Å": 2.46}}, "charge_e": 2.19, "volume_Å³": 2.4, "moment_μB": 0.0, "cell's_moment_μB": 0.6, "atoms_near": "N -1.10 0.93 0.22; N 1.24 0.42 -0.66; C 0.02 -1.50 0.46; Ti 2.08 -1.24 -0.42; Ti -0.77 2.89 0.41; Ti 2.10 2.10 -0.56; N 1.21 2.61 1.16; Ti -0.30 -3.01 -0.87; Ti -2.74 1.36 -0.91; Ti -2.33 1.00 1.95; Ti -1.73 -2.16 1.62; N -2.21 0.33 -2.37; C -0.59 0.52 3.22; N 2.72 -1.18 1.59; Ti 1.21 -2.48 2.05; N -3.30 -0.87 1.12"}}}, {"hop": 2, "cell": 2, "between_sites_of": "Ti", "no_binding": "The guest's places with and without the vacancy are 1.5 Å apart, so the difference between two sites might count as binding.", "doubts": ["Some of these results are doubtful; see the notes after them."], "barrier_eV": {"r²SCAN": 1.75, "PBEsol": 2.21, "RPBE": 1.54}, "end_over_start_eV": {"r²SCAN": -0.5, "PBEsol": -0.33, "RPBE": -0.71}, "substitution_energy_eV": {"r²SCAN": 2.1, "PBEsol": 2.0, "RPBE": 1.75}, "barrier_of_the_host's_own_atom_eV": {"PBEsol": 1.84, "RPBE": 1.67}, "vacancy's_formation_energy_with_no_guest_eV": {"r²SCAN": 3.32, "PBEsol": 3.8, "RPBE": 2.87}, "log10_of_the_hop's_rate_per_s": {"100 °C": {"r²SCAN": -10.7, "PBEsol": -16.9, "RPBE": -7.9, "spread": 9.0}, "400 °C": {"r²SCAN": 0.1, "PBEsol": -3.4, "RPBE": 1.6, "spread": 5.0}}, "in_r²SCAN": {"with_no_vacancy": {"distance_from_the_site_Å": 1.0, "neighbours": {"C": {"count": 1, "shortest_Å": 1.55, "mean_Å": 1.55}, "N": {"count": 2, "shortest_Å": 1.44, "mean_Å": 1.45}, "Ti": {"count": 2, "shortest_Å": 2.65, "mean_Å": 2.71}}, "charge_e": 2.21, "volume_Å³": 2.0, "moment_μB": 0.0, "cell's_moment_μB": 0.5}, "at_the_start": {"neighbours": {"C": {"count": 1, "shortest_Å": 1.68, "mean_Å": 1.68}, "N": {"count": 3, "shortest_Å": 1.55, "mean_Å": 1.62}, "Ti": {"count": 4, "shortest_Å": 2.6, "mean_Å": 2.68}}, "charge_e": 2.18, "volume_Å³": 2.0, "moment_μB": 0.0, "atoms_near": "N -0.91 -0.33 1.21; N -0.46 -0.99 -1.21; N 1.60 -0.12 0.42; C -0.63 1.50 -0.40; Ti -2.13 -1.49 -0.05; Ti 0.97 -1.43 1.95; Ti -0.44 0.98 -2.41; Ti -2.49 1.21 0.80; N 0.03 -2.87 0.75; C -1.64 2.29 -1.01; N 1.40 1.07 -2.43; Ti 0.46 -3.02 -1.17; N 1.09 0.11 3.19; Ti 3.22 -0.87 -0.64; N 2.12 -2.08 -1.76; N 1.60 3.06 -0.31; Ti 2.80 0.79 1.93; Ti -0.16 3.47 0.37; Ti -1.95 -0.72 2.83; N -1.48 2.76 1.73; Ti -1.24 -1.63 -2.95"}, "at_the_top": {"neighbours": {"N": {"count": 2, "shortest_Å": 1.38, "mean_Å": 1.39}, "Ti": {"count": 3, "shortest_Å": 2.24, "mean_Å": 2.6}}, "charge_e": 2.09, "volume_Å³": 3.2, "moment_μB": 0.0}, "moving_most_across_the_top": "the guest", "at_the_end": {"neighbours": {"N": {"count": 3, "shortest_Å": 1.43, "mean_Å": 1.47}, "Ti": {"count": 2, "shortest_Å": 2.31, "mean_Å": 2.38}}, "charge_e": 2.25, "volume_Å³": 2.1, "moment_μB": 0.0}, "jump_Å": 3.1, "neighbours_left_behind": 6, "other_atoms_that_moved_over_1_Å": ["N 1.3", "Ti 1.2", "C 1.0", "N 1.0"], "band": [[0.0, 0.0], [0.6, 0.06], [0.6, 0.26], [1.2, 1.81], [1.6, 1.05], [1.6, 0.72], [1.5, 0.42], [1.8, 0.43], [2.6, 0.53], [3.0, -0.42], [3.1, -0.49]], "other_bands'_tops_eV": ["1.81"], "moved_with_spin": false, "rise_in_the_cell's_pressure_from_start_to_top_GPa": 2.04, "estimated_change_at_a_relaxed_volume_eV": {"barrier": -0.04}}, "notes_on_the_results": {"doubts": ["At the end, the guest lies over 1 Å from its place in the hop of the host's own atom."]}}, {"hop": 3, "cell": 2, "between_sites_of": "Ti", "left_the_site": "With no vacancy beside it, the guest slid 1.0 Å off the site.", "doubts": ["At the start, the guest lies over 1 Å from its place in the hop of the host's own atom.", "Some of these results are doubtful; see the notes after them."], "barrier_eV": {"r²SCAN": 1.91, "PBEsol": 1.74, "RPBE": 1.95}, "end_over_start_eV": {"r²SCAN": -0.15, "PBEsol": -0.43, "RPBE": -0.04}, "substitution_energy_eV": {"r²SCAN": 2.14, "PBEsol": 2.42, "RPBE": 1.84}, "binding_to_the_vacancy_eV": {"r²SCAN": 0.02, "PBEsol": 0.02, "RPBE": 0.09}, "activation_over_the_host's_own_atom_eV": {"r²SCAN": 1.07, "PBEsol": 0.85, "RPBE": 1.03}, "barrier_of_the_host's_own_atom_eV": {"r²SCAN": 0.81, "PBEsol": 0.87, "RPBE": 0.83}, "vacancy's_formation_energy_with_no_guest_eV": {"r²SCAN": 4.2, "PBEsol": 4.57, "RPBE": 3.5}, "log10_of_the_hop's_rate_per_s": {"100 °C": {"r²SCAN": -12.9, "PBEsol": -10.6, "RPBE": -13.4, "spread": 2.8}, "400 °C": {"r²SCAN": -1.1, "PBEsol": 0.1, "RPBE": -1.4, "spread": 1.5}}, "in_r²SCAN": {"with_no_vacancy": {"distance_from_the_site_Å": 1.0, "neighbours": {"N": {"count": 3, "shortest_Å": 1.44, "mean_Å": 1.45}, "Ti": {"count": 3, "shortest_Å": 2.44, "mean_Å": 2.46}}, "charge_e": 2.22, "volume_Å³": 1.9, "moment_μB": 0.0}, "at_the_start": {"neighbours": {"N": {"count": 3, "shortest_Å": 1.44, "mean_Å": 1.45}, "Ti": {"count": 3, "shortest_Å": 2.34, "mean_Å": 2.42}}, "charge_e": 2.2, "volume_Å³": 2.1, "moment_μB": 0.0, "atoms_near": "N 0.02 1.43 0.11; N -0.20 -0.96 1.07; N -0.36 -0.58 -1.29; Ti -1.44 0.98 1.56; Ti 0.05 1.37 -2.00; Ti -0.75 -2.35 -0.31; C -0.37 -0.62 2.42; N -2.85 -0.23 0.19; Ti -2.48 -0.34 -1.71; Ti 1.02 -1.52 -2.49; Ti 1.25 0.70 2.84; N 0.98 -2.90 -0.90; Ti 2.16 -2.28 0.63; N 2.13 -1.03 2.19; C 3.17 -0.46 -0.82; Ti 0.72 3.06 1.31; N -0.46 2.22 2.64; N 2.25 2.12 1.81; N 1.20 0.23 -3.38"}, "at_the_top": {"neighbours": {"C": {"count": 1, "shortest_Å": 1.57, "mean_Å": 1.57}, "N": {"count": 2, "shortest_Å": 1.47, "mean_Å": 1.51}, "Ti": {"count": 2, "shortest_Å": 2.6, "mean_Å": 2.74}}, "charge_e": 2.03, "volume_Å³": 3.1, "moment_μB": 0.0, "atoms_near": "N -0.70 0.96 0.85; N 0.51 -1.47 -0.17; C -0.16 -0.93 -1.26; N 2.01 0.96 0.07; Ti 0.92 2.16 1.11; N -1.00 -1.73 1.86; Ti -0.17 0.20 -2.86; Ti -1.95 -0.10 2.36; Ti -1.18 -2.89 0.23; C 2.29 -0.84 2.12; C 1.54 -0.07 2.89; N 1.23 1.65 -2.63; Ti -2.39 2.25 0.69; N -3.31 1.06 -0.49; Ti 1.58 -3.14 0.40"}, "moving_most_across_the_top": "the guest", "at_the_end": {"neighbours": {"C": {"count": 1, "shortest_Å": 1.62, "mean_Å": 1.62}, "N": {"count": 2, "shortest_Å": 1.43, "mean_Å": 1.45}, "Ti": {"count": 3, "shortest_Å": 2.48, "mean_Å": 2.7}}, "charge_e": 2.14, "volume_Å³": 2.5, "moment_μB": 0.0}, "jump_Å": 4.65, "neighbours_left_behind": 6, "other_atoms_that_moved_over_1_Å": [], "band": [[0.0, 0.0], [0.8, 0.97], [1.8, 1.07], [2.7, 1.19], [2.7, 1.18], [3.3, 1.88], [4.2, 0.89], [4.7, -0.15]], "other_bands'_tops_eV": ["1.88"], "moved_with_spin": false, "rise_in_the_cell's_pressure_from_start_to_top_GPa": -0.73, "estimated_change_at_a_relaxed_volume_eV": {"barrier": 0.02}}, "notes_on_the_results": {"doubts": ["At the end, the guest lies over 1 Å from its place in the hop of the host's own atom."]}}, {"hop": 4, "cell": 3, "between_sites_of": "Ti", "no_binding": "The guest's places with and without the vacancy are 1.1 Å apart, so the difference between two sites might count as binding.", "doubts": ["Some of these results are doubtful; see the notes after them."], "barrier_eV": {"r²SCAN": 1.24, "PBEsol": 1.18, "RPBE": 1.16}, "end_over_start_eV": {"r²SCAN": 0.17, "PBEsol": -0.07, "RPBE": 0.17}, "substitution_energy_eV": {"r²SCAN": 3.13, "PBEsol": 2.97, "RPBE": 2.71}, "barrier_of_the_host's_own_atom_eV": {"r²SCAN": 1.29, "PBEsol": 1.15, "RPBE": 1.25}, "vacancy's_formation_energy_with_no_guest_eV": {"r²SCAN": 3.02, "PBEsol": 3.43, "RPBE": 2.49}, "log10_of_the_hop's_rate_per_s": {"100 °C": {"r²SCAN": -3.9, "PBEsol": -3.0, "RPBE": -2.7, "spread": 1.2}, "400 °C": {"r²SCAN": 3.9, "PBEsol": 4.3, "RPBE": 4.5, "spread": 0.6}}, "in_r²SCAN": {"with_no_vacancy": {"distance_from_the_site_Å": 0.4, "neighbours": {"C": {"count": 1, "shortest_Å": 1.66, "mean_Å": 1.66}, "N": {"count": 2, "shortest_Å": 1.45, "mean_Å": 1.46}, "Ti": {"count": 3, "shortest_Å": 2.39, "mean_Å": 2.69}}, "charge_e": 2.14, "volume_Å³": 2.2, "moment_μB": 0.0, "cell's_moment_μB": 0.7}, "at_the_start": {"neighbours": {"C": {"count": 1, "shortest_Å": 1.58, "mean_Å": 1.58}, "N": {"count": 2, "shortest_Å": 1.44, "mean_Å": 1.46}, "Ti": {"count": 2, "shortest_Å": 2.45, "mean_Å": 2.5}}, "charge_e": 2.16, "volume_Å³": 2.2, "moment_μB": 0.0}, "at_the_top": {"neighbours": {"C": {"count": 2, "shortest_Å": 1.58, "mean_Å": 1.58}, "N": {"count": 1, "shortest_Å": 1.41, "mean_Å": 1.41}, "Ti": {"count": 3, "shortest_Å": 2.64, "mean_Å": 2.72}}, "charge_e": 2.01, "volume_Å³": 2.7, "moment_μB": 0.0, "atoms_near": "N 0.24 1.39 0.10; C -1.08 -0.95 -0.65; C -0.82 -1.11 0.79; N 1.80 -1.07 -0.58; Ti 1.00 -2.16 1.16; N 1.72 -0.25 2.05; Ti 0.76 -1.88 -1.85; Ti -1.49 -0.08 -2.35; Ti -2.88 -0.28 0.91; N -2.15 1.26 1.76; N 0.42 -0.14 -3.02; Ti 1.40 2.66 -0.70; Ti -0.98 2.82 0.98; Ti 1.64 1.85 1.94; C 1.02 0.20 3.09; Ti 3.18 -0.39 0.67; Ti -1.56 -3.03 0.28; N 2.94 1.79 0.29; N 0.42 -3.48 -0.30; C -2.62 1.89 -1.47"}, "moving_most_across_the_top": "the guest", "at_the_end": {"neighbours": {"N": {"count": 3, "shortest_Å": 1.44, "mean_Å": 1.47}, "Ti": {"count": 3, "shortest_Å": 2.46, "mean_Å": 2.57}}, "charge_e": 2.27, "volume_Å³": 1.8, "moment_μB": 0.0}, "jump_Å": 3.22, "neighbours_left_behind": 4, "other_atoms_that_moved_over_1_Å": ["Ti 1.3", "N 1.3"], "band": [[0.0, 0.0], [0.3, 0.27], [1.0, 0.98], [1.5, 1.25], [1.8, 0.76], [1.9, 0.9], [2.1, 0.82], [2.3, 0.48], [2.5, 0.7], [2.8, 0.82], [3.2, 0.21]], "other_bands'_tops_eV": ["1.25"], "moved_with_spin": false, "rise_in_the_cell's_pressure_from_start_to_top_GPa": 0.14, "estimated_change_at_a_relaxed_volume_eV": {"barrier": 0.0}}, "notes_on_the_results": {"doubts": ["At the start, a host atom lies over 1 Å from its place in the hop of the host's own atom.", "At the end, a host atom lies over 1 Å from its place in the hop of the host's own atom."]}}], "run_times": ["r²SCAN relaxations and elastic bands in our DFT code, for a hop into a vacancy, 4 runs (119 atoms): 29 to 48 s each on one H200.", "searches for lower electronic states, and single points in r²SCAN, PBEsol and RPBE, in our DFT code, 7 runs (119 to 120 atoms): 31 to 98 s each on one H200.", "a search for paths on the learned potential PET-MAD-S 1.6, 4 runs (119 atoms): 57 to 834 s each on 4 vCPUs (Intel Xeon).", "r²SCAN relaxations and elastic bands in our DFT code, for a hop into a vacancy, 4 runs (119 atoms): 294 to 2,183 s each on 16 vCPUs (AMD EPYC, AMD EPYC 9755).", "searches for lower electronic states, and single points in r²SCAN, PBEsol and RPBE, in our DFT code, 4 runs (119 atoms): 37 to 112 s each on one H100.", "r²SCAN relaxations in our DFT code, of a guest on the host's site, 4 runs (120 atoms): 185 to 455 s each on 8 vCPUs (AMD EPYC, Intel Xeon).", "searches for lower electronic states, and single points in r²SCAN, PBEsol and RPBE, in our DFT code, 4 runs (120 atoms): 594 to 2,190 s each on 16 vCPUs (AMD EPYC, AMD EPYC 9755, Intel Xeon 6975P-C, Intel Xeon Platinum 8375C).", "r²SCAN relaxation of an element's crystal in our DFT code, 2 runs (2 to 12 atoms): 8 to 12 s each on 8 vCPUs (AMD EPYC).", "PBEsol relaxation of an element's crystal in our DFT code, 2 runs (2 to 12 atoms): 7 to 8 s each on 8 vCPUs (AMD EPYC).", "RPBE relaxation of an element's crystal in our DFT code, 2 runs (2 to 12 atoms): 7 to 8 s each on 8 vCPUs (AMD EPYC)."]}